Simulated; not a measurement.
{"series": "Core levels of the products of the adsorption of the compounds MH3 on bare RuAl(110)", "what_changes": "the central atom M", "about": "These values are gathered from the members' own records, and the series may have further members that aren't given here. A pair of members is compared in the methods that have both. The methods disagree on it if two put it in opposite orders, each by more than any stated margin, and it's otherwise too close to tell if one is within that margin. Signs are counted likewise. A percentage is null where the mean size is within the margin. Agreement between methods doesn't show that they're right.", "quantities": [{"quantity": "shift of the named atom's line from the free molecule's, in eV", "methods_and_checks": ["Plane-wave PAW DFT in VASP 6.6.1, as the difference of total energies with and without a core hole, corrected on a surface for the hole's periodic images. Each functional takes the same structure, which r²SCAN+rVV10 in our DFT code relaxed, mostly from a learned potential's proposal. Each element's binding energies are tied to one measured line, so the functionals' agreement on their size shows little, and it's their changes between members that test them. The runs have a frozen core, and on our test molecules r²SCAN's 2p shifts of Al, Si, P and S were on average 6 to 7% larger than all-electron PySCF's, by up to 0.6 eV, and some metals' were off by as large a share or more. A small shift whose initial- and final-state parts nearly cancel can be off by a larger one. A member with unlike atoms of an element gives the sort that its note names. Unless the quantity names an element, that atom can be of another element from one member to the next, as the one that binds comes first. Outside metals each face has its own zero, its vacuum level, so a change of binding energy between faces includes that of their potentials, and spectra wouldn't show it as it stands. Members can differ in their site and coverage, and their own records have the known errors."], "members": [{"member": "PH3", "note": "2p3/2 of P in HP, bonded to H, and to 2 Ru of the surface; counted from free PH3's P bonded to 3 H; its sort is unchecked against measurements", "r²SCAN": -3.24, "RPBE": -3.36, "PBEsol": -3.07}, {"member": "AsH3", "note": "3d5/2 of As in AsH, bonded to H, and to 2 Ru and Al of the surface; counted from free AsH3's As bonded to 3 H; its sort is unchecked against measurements", "r²SCAN": -3.72, "RPBE": -3.74, "PBEsol": -3.49}], "agreement": {"margin": 0.1, "all methods": {"on_each_member's_sign": {"agree": 2, "disagree": 0}, "on_each_pair's_order": {"agree": 1, "disagree": 0}}, "RPBE against r²SCAN": {"on_each_member's_sign": {"agree": 2, "disagree": 0}, "on_each_pair's_order": {"agree": 1, "disagree": 0}, "mean_difference": -0.07, "mean_absolute_difference_as_percent_of_the_mean_size": 2.0, "mean_absolute_difference_in_changes_between_members_as_percent_of_their_mean_size": 20.8}, "PBEsol against r²SCAN": {"on_each_member's_sign": {"agree": 2, "disagree": 0}, "on_each_pair's_order": {"agree": 1, "disagree": 0}, "mean_difference": 0.2, "mean_absolute_difference_as_percent_of_the_mean_size": 5.7, "mean_absolute_difference_in_changes_between_members_as_percent_of_their_mean_size": 12.5}}}, {"quantity": "shift from the substrate's own line, of a surface atom that the species has changed, in eV", "methods_and_checks": ["Plane-wave PAW DFT in VASP 6.6.1, as the difference of total energies with and without a core hole, corrected on a surface for the hole's periodic images. Each functional takes the same structure, which r²SCAN+rVV10 in our DFT code relaxed, mostly from a learned potential's proposal. Each element's binding energies are tied to one measured line, so the functionals' agreement on their size shows little, and it's their changes between members that test them. The runs have a frozen core, and on our test molecules r²SCAN's 2p shifts of Al, Si, P and S were on average 6 to 7% larger than all-electron PySCF's, by up to 0.6 eV, and some metals' were off by as large a share or more. A small shift whose initial- and final-state parts nearly cancel can be off by a larger one. A member with unlike atoms of an element gives the sort that its note names. Unless the quantity names an element, that atom can be of another element from one member to the next, as the one that binds comes first. Outside metals each face has its own zero, its vacuum level, so a change of binding energy between faces includes that of their potentials, and spectra wouldn't show it as it stands. Members can differ in their site and coverage, and their own records have the known errors."], "members": [{"member": "PH3", "note": "3d5/2 of surface Ru bonded to H, 6 Al and 4 Ru, and to P of the species; its sort is unchecked against measurements", "r²SCAN": 0.56, "RPBE": 0.52, "PBEsol": 0.49}, {"member": "AsH3", "note": "3d5/2 of surface Ru bonded to H, 6 Al and 4 Ru, and to As of the species; its sort is unchecked against measurements", "r²SCAN": 0.35, "RPBE": 0.32, "PBEsol": 0.31}], "agreement": {"margin": 0.1, "all methods": {"on_each_member's_sign": {"agree": 2, "disagree": 0}, "on_each_pair's_order": {"agree": 1, "disagree": 0}}, "RPBE against r²SCAN": {"on_each_member's_sign": {"agree": 2, "disagree": 0}, "on_each_pair's_order": {"agree": 1, "disagree": 0}, "mean_difference": -0.035, "mean_absolute_difference_as_percent_of_the_mean_size": 7.7, "mean_absolute_difference_in_changes_between_members_as_percent_of_their_mean_size": 4.8}, "PBEsol against r²SCAN": {"on_each_member's_sign": {"agree": 2, "disagree": 0}, "on_each_pair's_order": {"agree": 1, "disagree": 0}, "mean_difference": -0.055, "mean_absolute_difference_as_percent_of_the_mean_size": 12.1, "mean_absolute_difference_in_changes_between_members_as_percent_of_their_mean_size": 14.3}}}]}